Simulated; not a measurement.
{"formula": "BaY2PtO5", "space_group": "P4/mbm", "property": "lattice thermal conductivity", "of": {"temperature_K": 600}, "method": {"name": "the phonons' Boltzmann equation with three-phonon, four-phonon and isotope scattering, and wave-like tunnelling between branches, on forces from r²SCAN", "program": "The DFT code, phono3py 4.13 and FourPhonon 1.3, with our own scripts for the force constants", "known_error": "In our test of r²SCAN near 300 K on 7 crystals with such strongly damped phonons, it was typically a factor of 1.4 from the measured value, and mostly too low."}, "notes": ["The crystal is taken as perfectly ordered, and any mixing of its elements on one kind of site, as in a solid solution, would usually lower the conductivity, and greatly if their masses differ widely.", "The conductivity is a mean over directions, for the perfect lattice as it is at 0 K, whether or not that survives to this temperature.", "The force constants were fitted to the forces in 66 randomly displaced supercells, with Born charges found by perturbation theory with r²SCAN.", "The strongest bonds set the cubic forces' share, which says little of a loosely held atom.", "The carriers' medians are weighted by the heat that each mode carries, and that of the free path needn't be the product of the other two. These medians follow whichever modes still carry the heat, so more scattering can raise them.", "Branches are counted from the lowest at each wavevector.", "The phonons' mesh has 441 wavevectors, and a listed mode's share of the heat is that of all its equivalent wavevectors together. The modes nearest Γ also stand for the longer waves that the mesh misses, so their shares, and those of the lowest frequencies, depend on the mesh. The four-phonon rates are sampled at random, so the lifetime and share of a mode that is scattered mostly that way can be far off.", "Tunnelling between branches is in the conductivity, and is left out of the shares of the heat and of the medians.", "Wavevectors q are in the reciprocal axes of the conventional cell.", "The values leave out spin–orbit coupling.", "The remaining notes are on the crystal's structure and ground state.", "In our tests on compounds of Rh, Ir, Pd, Pt or Au with oxygen or a halogen, the gap in r²SCAN was typically 30 to 50% narrower than HSE06's, which may itself be too wide.", "With spin–orbit coupling a gap in r²SCAN is usually too narrow, so it needn't be nearer the real one than the gap without."], "caution": "Some of these results are doubtful; see the notes after them.", "values": {"conductivity_W_per_m_K": 2.0, "conductivity_by_axis_W_per_m_K": {"a": 1.7, "b": 1.7, "c": 2.4}, "isotopically_pure_conductivity_W_per_m_K": 2.0, "conductivity_in_100_nm_grains_W_per_m_K": 1.8, "conductivity_by_axis_within_one_100_nm_grain_W_per_m_K": {"a": 1.6, "b": 1.6, "c": 2.2}, "frequency_below_which_heat_is_carried_in_100_nm_grains_cm-1": {"50%": 89, "90%": 602}, "percent_of_heat_by_the_lowest_three_branches_in_100_nm_grains": 48, "lattice_thermal_diffusivity_mm2_per_s": 0.7, "isochoric_heat_capacity_MJ_per_m3_K": 2.81, "heat_carriers": {"median_free_path_nm": 3.2, "median_speed_km_per_s": 2.6, "median_lifetime_ps": 1.7, "percent_of_heat_capacity_that_carries_half_the_heat": 1.9}, "frequency_below_which_heat_is_carried_cm-1": {"50%": 75, "90%": 440}, "percent_of_heat_by_frequency_cm-1": {"0 to 100": 59, "100 to 200": 19, "200 to 300": 7, "300 to 400": 4, "400 to 500": 2, "500 to 600": 0, "600 to 700": 9, "over 700": 1}, "percent_of_heat_by_branch": {"1": 14, "2": 19, "3": 21, "4": 2, "5": 1, "6": 1, "7 to 54": 42}, "modes_that_carry_the_most_heat": [{"branch": 3, "at": "q = (0, 0, 1/9)", "equivalent_wavevectors": 2, "frequency_cm-1": 38, "speed_km_per_s": 5.9, "lifetime_ps": 16, "percent_of_heat": 5.3}, {"branch": 3, "at": "q = (1/7, 0, 1/9)", "equivalent_wavevectors": 8, "frequency_cm-1": 51, "speed_km_per_s": 5.0, "lifetime_ps": 4.2, "percent_of_heat": 3.8}, {"branch": 3, "at": "q = (1/7, 0, 0)", "equivalent_wavevectors": 4, "frequency_cm-1": 38, "speed_km_per_s": 5.0, "lifetime_ps": 5.7, "percent_of_heat": 3.4}, {"branch": 2, "at": "q = (1/7, 0, 1/9)", "equivalent_wavevectors": 8, "frequency_cm-1": 31, "speed_km_per_s": 3.1, "lifetime_ps": 9.4, "percent_of_heat": 3.3}, {"branch": 2, "at": "q = (1/7, 0, 0)", "equivalent_wavevectors": 4, "frequency_cm-1": 23, "speed_km_per_s": 3.1, "lifetime_ps": 12, "percent_of_heat": 2.6}, {"branch": 2, "at": "q = (1/7, 1/7, 1/9)", "equivalent_wavevectors": 8, "frequency_cm-1": 38, "speed_km_per_s": 3.1, "lifetime_ps": 7.0, "percent_of_heat": 2.2}, {"branch": 3, "at": "q = (1/7, 1/7, 1/9)", "equivalent_wavevectors": 8, "frequency_cm-1": 62, "speed_km_per_s": 4.3, "lifetime_ps": 3.0, "percent_of_heat": 1.9}, {"branch": 1, "at": "q = (1/7, 0, 1/9)", "equivalent_wavevectors": 8, "frequency_cm-1": 29, "speed_km_per_s": 2.9, "lifetime_ps": 6.0, "percent_of_heat": 1.8}], "heat_capacity_weighted_anharmonic_linewidth_percent_of_frequency": 7.6, "cubic_forces_at_classical_thermal_displacements_percent_of_harmonic": 21, "four_phonon_percent_of_heat_carrying_phonons_scattering": 17, "tunnelling_percent_of_conductivity": 35}, "structure": {"cell": {"a": 6.542, "c": 5.887}, "sites": [["Ba", "2a", 0, 0, 0], ["Y", "4h", 0.1743, 0.6743, 0.5], ["Pt", "2d", 0, 0.5, 0], ["O", "2b", 0, 0, 0.5], ["O", "8k", 0.3606, 0.8606, 0.2616]], "relaxed_in": "r²SCAN", "starting_structure": "a calculated one from the Alexandria database"}, "ground_state": {"method": "r²SCAN", "program": "dft", "energy_above_hull_meV_per_atom": 8, "magnetic_order": "none"}, "notes_on_the_results": {"notes": ["The conductivity would be 15% higher without four-phonon scattering, and unchanged in the relaxation-time approximation.", "Our own correction for the longest sound waves, which phono3py's mesh samples poorly, gives 7% of the conductivity.", "The grains' walls are taken to scatter every phonon. The conductivity in grains includes 0.68 W/(m K) of tunnelling, which was calculated again with the walls' scattering added to the modes' widths. The values by axis within one grain include tunnelling.", "Tunnelling isn't calculated again for the mean values without four-phonon scattering and with one isotope of each element, but is held at 0.68 W/(m K).", "By the fitted force constants, the lowest optical mode at Γ is 85 cm⁻¹, moving the atoms mostly along c, with 71% of its kinetic energy on Ba and 21% on Pt; and the lowest mode of the waves that double the cell, at X, is 65 cm⁻¹, moving the atoms mostly along c, with 55% of its kinetic energy on Ba, 22% on Y and 16% on Pt. A mode can be low because its atoms are heavy, so these shares needn't show which atom is held most loosely.", "At 600 K its phonons are strongly damped. Heat then also shifts their frequencies, which is left out, and can change the value by a third or more.", "A separate calculation of its harmonic spectrum, by frozen waves, found no imaginary mode at its own wavevectors."]}, "run_times": {"this_property": ["Drawing of randomly displaced supercells: 1 s on 4 vCPUs (AMD EPYC).", "r²SCAN single point, 64 runs: from 8 s (54 atoms, 2×2×2 k-mesh) to 24 s (90 atoms, 6 k-points) on 16 vCPUs, summing to 15 min.", "r²SCAN single point, 6 runs (54 atoms): from 17 s (4 k-points) to 24 s (6 k-points) on 4 vCPUs (AMD EPYC), summing to 2.0 min.", "r²SCAN DFPT permittivity and Born charges with their ground state (18 atoms, 36 k-points, further k-points of its own for the field's response): 11 s on 16 vCPUs (AMD EPYC).", "phono3py and FourPhonon, phonon Boltzmann transport with three-phonon scattering and randomly sampled four-phonon processes, after a fit of force constants to given forces (18 atoms, 441 three-phonon q-points): 2.7 min on 16 vCPUs (Intel Xeon).", "Together these used 4.8 vCPU-hours."]}}